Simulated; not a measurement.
{"formula": "Nb3MoRu", "space_group": "Cmcm", "property": "optical response and colour of a metal", "method": {"name": "r²SCAN", "program": "dft", "known_error": "In our tests on 21 metals, its reflectance near 633 nm missed the measured one by 4 percentage points in the median, but by 19 to 28 in copper, TiN and AuAl₂, and in an earlier test by 38 in VN."}, "notes": ["The spectrum is that of independent particles, without local fields or spin–orbit coupling. The free electrons' damping isn't calculated, but taken as 0.1 eV. The transitions between bands are smeared by 0.1 eV, and their lifetimes, which would smooth peaks and dips, are left out.", "A reflectance is a flat surface's at normal incidence, and the colour is that of its mirror reflection in daylight. They and ε are means over polarisations. The film is free-standing and has that mean ε, and the sunlight is AM1.5G. The sphere is far smaller than the wavelength, and a value for a range is a mean over photon energy.", "The lowest plasmon is taken as the first energy at which ε₁ rises through zero with an ε₂ under 2, or under 5 if that zero is sharp. The strongest peak of energy loss can lie far higher. Over 8 eV ε₁ often grazes zero, so the plasmon can be many eV wide, and another zero could have counted. Its energy hasn't been tested against measurement."], "values": {"unscreened_plasma_energy_of_free_electrons_eV": 4.78, "least_unscreened_plasma_energy_over_polarisations_eV": 4.09, "polarisation_of_plasmon_and_onset": "along c", "lowest_plasmon_eV": 10.83, "interband_onset_eV": null, "reflectance_percent": {"450 nm": 63, "550 nm": 64, "633 nm": 63, "650 nm": 63}, "permittivity_at_633_nm": {"ε1": 2.4, "ε2": 40}, "interband_ε2": {"0.5 eV": 63, "0.75 eV": 50, "1 eV": 39, "1.25 eV": 41, "1.5 eV": 48, "2 eV": 40, "3 eV": 24, "5 eV": 17}, "colour_CIELAB": {"L*": 84, "a*": -1, "b*": 0, "C*": 1}, "sunlight_absorbed_by_an_opaque_piece_percent": 35, "daylight_through_a_10_nm_film_percent": 10, "width_of_hyperbolic_range_eV": 0.0, "absorption_of_a_small_sphere_in_water_um2_per_um3": {"400 to 700 nm": 8.3, "700 to 1350 nm": 3.0}, "mean_interband_ε2_from_800_to_2500_nm": 46}, "structure": {"cell": {"a": 4.523, "b": 16.225, "c": 4.517}, "sites": [["Nb", "4c", 0, 0.0549, 0.25], ["Nb", "4c", 0, 0.2502, 0.25], ["Nb", "4c", 0, 0.4459, 0.25], ["Mo", "4c", 0, 0.6514, 0.25], ["Ru", "4c", 0, 0.8491, 0.25]], "relaxed_in": "r²SCAN", "starting_structure": "a calculated one from the Alexandria database"}, "ground_state": {"method": "r²SCAN", "program": "dft", "energy_above_hull_meV_per_atom": 0, "magnetic_order": "none"}, "notes_on_the_results": {"notes": ["The free electrons' plasma energy is 4.78 eV (5.0 along a, 4.1 along b and 5.2 along c). The plasmon is given for light polarised along c, where the crystal conducts best. That polarisation's ε₁ first rises through zero at 0.98 eV, but with an ε₂ of 32 that is too damped to count as a plasmon. The lowest zero that is sharp, or has little loss, is the plasmon at 10.83 eV.", "Up to 8 eV, the mean ε₂ of the transitions between bands has a local peak of 48 at 1.5 eV. For light polarised along c, the ε₂ of the transitions between bands is already over 1 at 0.3 eV, the lowest energy that is looked at, so no onset is given. A clear window, in which it stays under 1 just above the plasmon, is looked for only where the plasmon lies under 5 eV.", "At 633 nm, depending on the polarisation, it reflects 64% along a, 61% along b and 65% along c, a contrast of 4 points.", "The absorption of a small sphere of it in water has no strong, clear peak between 0.5 and 5 eV, but rises to 29 μm² per μm³ by 5 eV. The sphere's plasmon needs ε₁ near −3.5 and a small ε₂.", "From 2.03 eV to 2.35 eV, ε₁ is negative for one polarisation and positive for another, and that is the widest of several such stretches. But to count as hyperbolic it has to be larger in size than ε₂ in both, and no such range is 0.05 eV wide. Within that stretch it comes nearest at 2.15 eV, where ε is 1.2 + 41i along a, 2.8 + 35i along b and −3.3 + 41i along c."]}, "run_times": {"this_property": ["r²SCAN single point with independent-particle optics (10 atoms, 384 k-points, 100 empty bands, k·p interpolation between the k-points): 55 min on 4 vCPUs (AMD EPYC)."]}}